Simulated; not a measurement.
{"formula": "Ti2Ru4Ga3", "space_group": "P-3m1", "property": "relaxed structure and formation energy", "method": {"name": "r²SCAN", "program": "dft", "known_error": "On alloys and other crystals with few anions or none in our tests, it missed measured formation enthalpies by 0.05 eV per atom and volumes by 1.5% on average. Its competing phases and elements may have used any of our builds. Put on one zero, their energies agreed within 0.13 meV per atom in nine of ten, but about one magnetic run in fifty ended in another state."}, "notes": ["A learned potential took the relaxation's first steps, and DFT finished it. No distortion of lower symmetry was looked for, except any that an order of spins or orbitals brings, so the crystal may be unstable against one.", "The hull is built from a list of measured and predicted phases of these elements, in the same method. Most of those were relaxed by a learned potential and then loosely by DFT, which in a few left the potential's cell as it was.", "In our tests the cohesive energies of 22 transition metals missed by 0.4 eV per atom on average, and a compound carries its elements' errors in proportion.", "The states at the Fermi level are averaged over about 0.1 eV.", "A label such as Ru1 counts that element's sites, in the structure's order.", "The formation energy is relative to ω-Ti (lower in r²SCAN than its usual form), hcp Ru and α-Ga.", "Our list of phases has no other structure of this formula, so none was compared."], "values": {"formation_energy_eV_per_atom": -0.596, "energy_above_hull_meV_per_atom": 53, "cohesive_energy_eV_per_atom": 5.38, "band_gap_eV": 0.0, "states_at_fermi_level_per_eV_per_atom": 0.24, "unenhanced_sommerfeld_coefficient_mJ_per_K2_per_mol_of_atoms": 0.58, "density_g_per_cm3": 9.32, "volume_Å3_per_atom": 14.05, "magnetic_order": "none", "dimensions_of_bonding": 3, "is_polar": false, "nearest_neighbours_Å": {"Ti–Ru": 2.57, "Ru–Ga": 2.59}, "neighbours": {"Ti": "7 Ru (1 at 2.57, 3 at 2.61 and 3 at 2.66 Å) and 7 Ga (1 at 2.82, 3 at 3.00 and 3 at 3.03 Å)", "Ru1": "7 Ga (3 at 2.59, 1 at 2.68 and 3 at 3.08 Å), 4 Ru (1 at 2.62 and 3 at 3.07 Å) and 3 Ti at 2.66 Å", "Ru2": "4 Ti (1 at 2.57 and 3 at 2.61 Å), 4 Ga (1 at 2.60 and 3 at 2.62 Å) and 6 Ru (3 at 3.01 and 3 at 3.07 Å)", "Ga1": "8 Ru (6 at 2.62 and 2 at 2.68 Å) and 6 Ti at 3.00 Å", "Ga2": "7 Ru (3 at 2.59, 1 at 2.60 and 3 at 3.08 Å), 3 Ga at 2.69 Å and 4 Ti (1 at 2.82 and 3 at 3.03 Å)"}, "lowest_mixture_of_other_formulas": [{"formula": "Ti2Ru3Ga", "space_group": "P-3m1", "share_of_atoms": 0.667, "formation_energy_eV_per_atom": -0.754, "structure_is_by_analogy": true}, {"formula": "RuGa2", "space_group": "Fddd", "share_of_atoms": 0.333, "formation_energy_eV_per_atom": -0.439, "structure_is_from": "the Materials Project"}], "energy_above_that_mixture_meV_per_atom": 53}, "structure": {"cell": {"a": 4.276, "c": 7.985}, "sites": [["Ti", "2d", "1/3", "2/3", 0.2136], ["Ru", "2c", 0, 0, 0.3361], ["Ru", "2d", "1/3", "2/3", 0.8919], ["Ga", "1a", 0, 0, 0], ["Ga", "2d", "1/3", "2/3", 0.5666]], "relaxed_in": "r²SCAN", "before_relaxation": {"source": "a calculated one from the Alexandria database", "space_group": "P-3m1", "cell": {"a": 4.312, "c": 8.055}, "sites": [["Ti", "2d", "1/3", "2/3", 0.2135], ["Ru", "2c", 0, 0, 0.3357], ["Ru", "2d", "1/3", "2/3", 0.8923], ["Ga", "1a", 0, 0, 0], ["Ga", "2d", "1/3", "2/3", 0.5673]]}}, "notes_on_the_results": {"notes": ["No lower state came from starting with parallel spins."]}, "run_times": {"relaxation_and_ground_state": ["The learned potential PET-MAD, first guess at the structure, which DFT may not use (9 atoms): 20 s on 4 vCPUs (AMD EPYC).", "r²SCAN single point, 5 runs (9 atoms): from 7 s (320 k-points, light settings) to 15 s (972 k-points) on 4 vCPUs (AMD EPYC), summing to 54 s.", "r²SCAN relaxation (9 atoms, 375 k-points, 5 steps): 9 s on 16 vCPUs (AMD EPYC).", "r²SCAN single point with band energies (9 atoms, 405 k-points, bands at 202 k-points): 12 s on 16 vCPUs (AMD EPYC).", "Together these used 11 vCPU-minutes."]}}